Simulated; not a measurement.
{"formula": "BaSnF4", "space_group": "R-3m", "property": "electric field gradients and quadrupole couplings", "method": {"name": "r²SCAN", "program": "dft", "known_error": "In our tests on 74 crystals, 83 quadrupole couplings of various elements lay typically 10% from the measured ones, and within 25% four times in five, though small ones can be far off."}, "notes": ["The gradients are for atoms at rest. Vzz is the tensor's principal value of largest size. A coupling is the size of eQVzz/h, for the isotope's tabulated quadrupole moment Q (Stone, IAEA, INDC(NDS)-0833, 2021). A site's number counts its element's sites in the structure's order.", "Spin–orbit coupling is left out, which can move the gradients at and beside Sn. In our tests it moved some heavy elements' by next to nothing, and Bi's in Bi₂Se₃ by over half.", "The remaining notes are on the crystal's structure and ground state.", "The gap of a halide in r²SCAN is typically 25 to 35% too narrow, by our tests."], "caution": "The crystal's structure or ground state is in some doubt; see the notes after the results.", "structure": {"cell": {"a": 4.273, "c": 20.582}, "sites": [["Ba", "3a", 0, 0, 0], ["Sn", "3b", 0, 0, 0.5], ["F", "6c", 0, 0, 0.1303], ["F", "6c", 0, 0, 0.3794]], "relaxed_in": "r²SCAN", "starting_structure": "a calculated one from the Materials Project"}, "values": {"sites": {"Ba": {"Vzz_1e21_V_per_m2": -1.82, "asymmetry": 0.0, "Vzz_axis": "along c (towards a neighbouring F)", "isotope": "137Ba", "quadrupole_coupling_size_MHz": 10.4, "highest_NQR_line_MHz": 5.2}, "Sn": {"Vzz_1e21_V_per_m2": -0.56, "asymmetry": 0.0}, "F1": {"Vzz_1e21_V_per_m2": -2.09, "asymmetry": 0.0}, "F2": {"Vzz_1e21_V_per_m2": 2.14, "asymmetry": 0.0}}}, "ground_state": {"method": "r²SCAN", "program": "dft", "energy_above_hull_meV_per_atom": 128, "magnetic_order": "none"}, "notes_on_the_results": {"notes": ["The remaining notes are on the crystal's structure and ground state.", "The crystal lies 128 meV per atom above another structure of this formula, one from the Materials Project in space group P4/nmm."]}, "run_times": {"this_property": ["r²SCAN single point with electric field gradients (6 atoms, 392 k-points): 12 s on 4 vCPUs (Intel Xeon)."]}}